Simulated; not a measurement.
{"material": "amorphous Nb₀.₆Al₀.₄O₂.₁ on GaN", "family": "amorphous insulators on GaN and silicon carbide", "design": {"channel": "GaN", "host": "Nb", "guest": "Al", "share": 0.4, "nitrogen": 0}, "what": "one periodic stack of amorphous Nb₀.₆Al₀.₄O₂.₁ and GaN(0001), with two interfaces", "formula": "Al14Ga120Nb22H18N120O85", "method": "Quenched from the melt with the learned potential PET-MAD, and partly relaxed in r²SCAN with the channel's inner planes held. The barriers use this stack's line-up, HSE06 edges for the channel, and dielectric-dependent PBE0 edges for the vibrating glass. The channel is two mirrored halves, whose backs are capped with hydrogen and face each other across a gap.", "check_against_measurements": {"summary": "Barriers for holes were compared with 18 photoemission values from three groups, mostly of simple oxides on GaN. A change of insulator within one group's values was 0.63 eV off, against 1.03 eV for predicting no change, but among the metal oxides alone it was hardly better than predicting no change. Barriers for electrons failed the same check (1.6 eV off, no better than no change), and oxynitrides, the interface's own dipole and the other properties are unchecked.", "properties": {"barrier for holes": {"bar": "missed, with an error in a change of 0.63 eV, where 0.5 was allowed and predicting no change gives 1.03", "least_change_taken_as_resolved": "0.65 eV"}}, "failed": {"barrier for electrons": "an error in a change of 1.63 eV, against a bar of 0.50 and 1.60 for predicting no change"}}, "known_limit": "Against 12 measured cases on GaN and SiC, ten of this method's conduction edges were within about 0.8 eV, as often high as low. MgO's was about 3 eV too low, and that of an oxide of Al and Ti 1.5 eV too high. So a change in the barrier for electrons between insulators was no better than predicting none.", "caveats": ["By our own rule, a cell is partly crystallised if its cations' strongest Bragg peak is over half a perfect crystal's. Glassy ones have 0.15 to 0.4 of it, and some lie between.", "The hybrid's gaps of these glasses can miss those of real films by about 2 eV either way. Silica's is 9.9 eV against a measured 8.9 (Afanas'ev and Stesmans, 2000), and MgO's barriers on GaN are 2.3 eV for holes and 0.1 for electrons, against a measured 1.2 and 2.8 (Supardan and colleagues, 2019)."], "quench_ps": 13.8, "partly_crystallised": false, "strongest_bragg_peak_of_the_cations": 0.238, "barriers_ev": {"electrons": 1.641, "holes": 0.833}, "r2scan_gap_at_one_k_point_ev": 2.167, "largest_force_left_ev_angstrom": 0.061, "structure_from_learned_potential": {"lattice_angstrom": [[9.567, 5.524, 0.0], [-9.567, 5.524, 0.0], [0.0, 0.0, 48.013]], "sites_fractional": [["Ga", 0.9994, 0.4972, 0.5823], ["Ga", 0.1664, 0.8409, 0.5832], ["Ga", 0.9991, 0.9983, 0.5851], ["Ga", 0.1657, 0.3335, 0.5834], ["Ga", 0.3333, 0.6695, 0.5857], ["Ga", 0.3336, 0.1686, 0.5855], ["Ga", 0.4991, 0.5015, 0.5833], ["Ga", 0.6689, 0.8373, 0.585], ["Ga", 0.5, 0.0061, 0.5845], ["Ga", 0.6703, 0.3388, 0.585], ["Ga", 0.8388, 0.6684, 0.5817], ["Ga", 0.8345, 0.1661, 0.585], ["N", 0.1675, 0.6704, 0.5725], ["N", 0.3348, 0.005, 0.5701], ["N", 0.1657, 0.1658, 0.5715], ["N", 0.3316, 0.5034, 0.5707], ["N", 0.4999, 0.8366, 0.5721], ["N", 0.5016, 0.3353, 0.5716], ["N", 0.6682, 0.6688, 0.5717], ["N", 0.8333, 0.0002, 0.5711], ["N", 0.6699, 0.1708, 0.572], ["N", 0.8349, 0.4994, 0.5693], ["N", 0.0012, 0.8375, 0.5692], ["N", 0.9995, 0.3303, 0.5701], ["Ga", 0.1673, 0.6676, 0.5307], ["Ga", 0.3338, 0.0012, 0.5301], ["Ga", 0.1664, 0.1658, 0.5307], ["Ga", 0.3328, 0.5006, 0.5302], ["Ga", 0.5, 0.8339, 0.5309], ["Ga", 0.5002, 0.3331, 0.5306], ["Ga", 0.6669, 0.6673, 0.5304], ["Ga", 0.8336, 1.0, 0.5306], ["Ga", 0.6675, 0.1675, 0.5309], ["Ga", 0.8331, 0.4993, 0.5295], ["Ga", 0.0005, 0.8346, 0.5295], ["Ga", 0.9997, 0.3321, 0.5299], ["N", 0.0, 0.5, 0.517], ["N", 0.1667, 0.8333, 0.517], ["N", 0.0, 0.0, 0.517], ["N", 0.1667, 0.3333, 0.517], ["N", 0.3333, 0.6667, 0.517], ["N", 0.3333, 0.1667, 0.517], ["N", 0.5, 0.5, 0.517], ["N", 0.6667, 0.8333, 0.517], ["N", 0.5, 0.0, 0.517], ["N", 0.6667, 0.3333, 0.517], ["N", 0.8333, 0.6667, 0.517], ["N", 0.8333, 0.1667, 0.517], ["Ga", 0.0, 0.5, 0.4762], ["Ga", 0.1667, 0.8333, 0.4762], ["Ga", 0.0, 0.0, 0.4762], ["Ga", 0.1667, 0.3333, 0.4762], ["Ga", 0.3333, 0.6667, 0.4762], ["Ga", 0.3333, 0.1667, 0.4762], ["Ga", 0.5, 0.5, 0.4762], ["Ga", 0.6667, 0.8333, 0.4762], ["Ga", 0.5, 0.0, 0.4762], ["Ga", 0.6667, 0.3333, 0.4762], ["Ga", 0.8333, 0.6667, 0.4762], ["Ga", 0.8333, 0.1667, 0.4762], ["N", 0.1667, 0.6667, 0.4629], ["N", 0.3333, 1.0, 0.4629], ["N", 0.1667, 0.1667, 0.4629], ["N", 0.3333, 0.5, 0.4629], ["N", 0.5, 0.8333, 0.4629], ["N", 0.5, 0.3333, 0.4629], ["N", 0.6667, 0.6667, 0.4629], ["N", 0.8333, 1.0, 0.4629], ["N", 0.6667, 0.1667, 0.4629], ["N", 0.8333, 0.5, 0.4629], ["N", 0.0, 0.8333, 0.4629], ["N", 1.0, 0.3333, 0.4629], ["Ga", 0.1667, 0.6667, 0.4221], ["Ga", 0.3333, 1.0, 0.4221], ["Ga", 0.1667, 0.1667, 0.4221], ["Ga", 0.3333, 0.5, 0.4221], ["Ga", 0.5, 0.8333, 0.4221], ["Ga", 0.5, 0.3333, 0.4221], ["Ga", 0.6667, 0.6667, 0.4221], ["Ga", 0.8333, 1.0, 0.4221], ["Ga", 0.6667, 0.1667, 0.4221], ["Ga", 0.8333, 0.5, 0.4221], ["Ga", 0.0, 0.8333, 0.4221], ["Ga", 1.0, 0.3333, 0.4221], ["N", 0.0, 0.5, 0.4088], ["N", 0.1667, 0.8333, 0.4088], ["N", 0.0, 0.0, 0.4088], ["N", 0.1667, 0.3333, 0.4088], ["N", 0.3333, 0.6667, 0.4088], ["N", 0.3333, 0.1667, 0.4088], ["N", 0.5, 0.5, 0.4088], ["N", 0.6667, 0.8333, 0.4088], ["N", 0.5, 0.0, 0.4088], ["N", 0.6667, 0.3333, 0.4088], ["N", 0.8333, 0.6667, 0.4088], ["N", 0.8333, 0.1667, 0.4088], ["Ga", 0.0, 0.5, 0.368], ["Ga", 0.1667, 0.8333, 0.368], ["Ga", 0.0, 0.0, 0.368], ["Ga", 0.1667, 0.3333, 0.368], ["Ga", 0.3333, 0.6667, 0.368], ["Ga", 0.3333, 0.1667, 0.368], ["Ga", 0.5, 0.5, 0.368], ["Ga", 0.6667, 0.8333, 0.368], ["Ga", 0.5, 0.0, 0.368], ["Ga", 0.6667, 0.3333, 0.368], ["Ga", 0.8333, 0.6667, 0.368], ["Ga", 0.8333, 0.1667, 0.368], ["N", 0.1667, 0.6667, 0.3547], ["N", 0.3333, 1.0, 0.3547], ["N", 0.1667, 0.1667, 0.3547], ["N", 0.3333, 0.5, 0.3547], ["N", 0.5, 0.8333, 0.3547], ["N", 0.5, 0.3333, 0.3547], ["N", 0.6667, 0.6667, 0.3547], ["N", 0.8333, 1.0, 0.3547], ["N", 0.6667, 0.1667, 0.3547], ["N", 0.8333, 0.5, 0.3547], ["N", 0.0, 0.8333, 0.3547], ["N", 1.0, 0.3333, 0.3547], ["H", 0.3333, 1.0, 0.3334], ["H", 0.1667, 0.1667, 0.3334], ["H", 0.3333, 0.5, 0.3334], ["H", 0.5, 0.8333, 0.3334], ["H", 0.6667, 0.6667, 0.3334], ["H", 0.6667, 0.1667, 0.3334], ["H", 0.8333, 0.5, 0.3334], ["H", 0.0, 0.8333, 0.3334], ["H", 1.0, 0.3333, 0.3334], ["Ga", 0.9956, 0.5052, 0.9977], ["Ga", 0.1662, 0.8356, 0.9997], ["Ga", 0.9961, 0.002, 0.9993], ["Ga", 0.167, 0.3353, 0.0035], ["Ga", 0.3231, 0.6614, 0.997], ["Ga", 0.3306, 0.167, 0.0002], ["Ga", 0.4996, 0.5059, 0.9984], ["Ga", 0.6598, 0.837, 0.0001], ["Ga", 0.4966, 0.0014, 0.0002], ["Ga", 0.6613, 0.3322, 0.0051], ["Ga", 0.8262, 0.6647, 0.9977], ["Ga", 0.8286, 0.1721, 0.003], ["N", 0.1609, 0.667, 0.0126], ["N", 0.3313, 0.0014, 0.0138], ["N", 0.1632, 0.1643, 0.014], ["N", 0.3339, 0.5032, 0.0132], ["N", 0.4895, 0.8297, 0.0125], ["N", 0.4934, 0.3375, 0.0134], ["N", 0.6657, 0.6718, 0.0127], ["N", 0.8294, 0.0024, 0.0132], ["N", 0.6613, 0.1628, 0.0159], ["N", 0.8317, 0.5027, 0.0133], ["N", 0.9956, 0.8336, 0.0112], ["N", 0.9985, 0.3406, 0.0135], ["Ga", 0.1664, 0.6665, 0.0533], ["Ga", 0.3333, 1.0, 0.0541], ["Ga", 0.1662, 0.1655, 0.0544], ["Ga", 0.3349, 0.5019, 0.0538], ["Ga", 0.4979, 0.8323, 0.0534], ["Ga", 0.4977, 0.3342, 0.0542], ["Ga", 0.6669, 0.6671, 0.0534], ["Ga", 0.8328, 0.9996, 0.0541], ["Ga", 0.6655, 0.1649, 0.0555], ["Ga", 0.8351, 0.5018, 0.054], ["Ga", 0.9993, 0.8331, 0.0531], ["Ga", 0.9999, 0.3354, 0.0543], ["N", 0.0, 0.5, 0.0674], ["N", 0.1667, 0.8333, 0.0674], ["N", 0.0, 0.0, 0.0674], ["N", 0.1667, 0.3333, 0.0674], ["N", 0.3333, 0.6667, 0.0674], ["N", 0.3333, 0.1667, 0.0674], ["N", 0.5, 0.5, 0.0674], ["N", 0.6667, 0.8333, 0.0674], ["N", 0.5, 0.0, 0.0674], ["N", 0.6667, 0.3333, 0.0674], ["N", 0.8333, 0.6667, 0.0674], ["N", 0.8333, 0.1667, 0.0674], ["Ga", 0.0, 0.5, 0.1082], ["Ga", 0.1667, 0.8333, 0.1082], ["Ga", 0.0, 0.0, 0.1082], ["Ga", 0.1667, 0.3333, 0.1082], ["Ga", 0.3333, 0.6667, 0.1082], ["Ga", 0.3333, 0.1667, 0.1082], ["Ga", 0.5, 0.5, 0.1082], ["Ga", 0.6667, 0.8333, 0.1082], ["Ga", 0.5, 0.0, 0.1082], ["Ga", 0.6667, 0.3333, 0.1082], ["Ga", 0.8333, 0.6667, 0.1082], ["Ga", 0.8333, 0.1667, 0.1082], ["N", 0.1667, 0.6667, 0.1215], ["N", 0.3333, 1.0, 0.1215], ["N", 0.1667, 0.1667, 0.1215], ["N", 0.3333, 0.5, 0.1215], ["N", 0.5, 0.8333, 0.1215], ["N", 0.5, 0.3333, 0.1215], ["N", 0.6667, 0.6667, 0.1215], ["N", 0.8333, 1.0, 0.1215], ["N", 0.6667, 0.1667, 0.1215], ["N", 0.8333, 0.5, 0.1215], ["N", 0.0, 0.8333, 0.1215], ["N", 1.0, 0.3333, 0.1215], ["Ga", 0.1667, 0.6667, 0.1623], ["Ga", 0.3333, 1.0, 0.1623], ["Ga", 0.1667, 0.1667, 0.1623], ["Ga", 0.3333, 0.5, 0.1623], ["Ga", 0.5, 0.8333, 0.1623], ["Ga", 0.5, 0.3333, 0.1623], ["Ga", 0.6667, 0.6667, 0.1623], ["Ga", 0.8333, 1.0, 0.1623], ["Ga", 0.6667, 0.1667, 0.1623], ["Ga", 0.8333, 0.5, 0.1623], ["Ga", 0.0, 0.8333, 0.1623], ["Ga", 1.0, 0.3333, 0.1623], ["N", 0.0, 0.5, 0.1756], ["N", 0.1667, 0.8333, 0.1756], ["N", 0.0, 0.0, 0.1756], ["N", 0.1667, 0.3333, 0.1756], ["N", 0.3333, 0.6667, 0.1756], ["N", 0.3333, 0.1667, 0.1756], ["N", 0.5, 0.5, 0.1756], ["N", 0.6667, 0.8333, 0.1756], ["N", 0.5, 0.0, 0.1756], ["N", 0.6667, 0.3333, 0.1756], ["N", 0.8333, 0.6667, 0.1756], ["N", 0.8333, 0.1667, 0.1756], ["Ga", 0.0, 0.5, 0.2164], ["Ga", 0.1667, 0.8333, 0.2164], ["Ga", 0.0, 0.0, 0.2164], ["Ga", 0.1667, 0.3333, 0.2164], ["Ga", 0.3333, 0.6667, 0.2164], ["Ga", 0.3333, 0.1667, 0.2164], ["Ga", 0.5, 0.5, 0.2164], ["Ga", 0.6667, 0.8333, 0.2164], ["Ga", 0.5, 0.0, 0.2164], ["Ga", 0.6667, 0.3333, 0.2164], ["Ga", 0.8333, 0.6667, 0.2164], ["Ga", 0.8333, 0.1667, 0.2164], ["N", 0.1667, 0.6667, 0.2297], ["N", 0.3333, 1.0, 0.2297], ["N", 0.1667, 0.1667, 0.2297], ["N", 0.3333, 0.5, 0.2297], ["N", 0.5, 0.8333, 0.2297], ["N", 0.5, 0.3333, 0.2297], ["N", 0.6667, 0.6667, 0.2297], ["N", 0.8333, 1.0, 0.2297], ["N", 0.6667, 0.1667, 0.2297], ["N", 0.8333, 0.5, 0.2297], ["N", 0.0, 0.8333, 0.2297], ["N", 1.0, 0.3333, 0.2297], ["H", 0.3333, 1.0, 0.2509], ["H", 0.1667, 0.1667, 0.2509], ["H", 0.3333, 0.5, 0.2509], ["H", 0.5, 0.8333, 0.2509], ["H", 0.6667, 0.6667, 0.2509], ["H", 0.6667, 0.1667, 0.2509], ["H", 0.8333, 0.5, 0.2509], ["H", 0.0, 0.8333, 0.2509], ["H", 1.0, 0.3333, 0.2509], ["O", 0.0619, 0.6716, 0.6523], ["O", 0.6421, 0.0767, 0.7276], ["O", 0.4708, 0.6442, 0.8004], ["Nb", 0.8605, 0.4981, 0.6452], ["O", 0.1404, 0.9844, 0.916], ["O", 0.7435, 0.3907, 0.9208], ["O", 0.3355, 0.1934, 0.6238], ["Nb", 0.6575, 0.204, 0.9376], ["O", 0.4, 0.1305, 0.6777], ["Nb", 0.3411, 0.0101, 0.647], ["O", 0.8815, 0.3654, 0.6663], ["O", 0.801, 0.6374, 0.9597], ["Al", 0.1441, 0.5396, 0.938], ["Al", 0.9733, 0.961, 0.9075], ["O", 0.3161, 0.1368, 0.9621], ["O", 0.432, 0.4734, 0.8479], ["O", 0.7414, 0.2701, 0.8244], ["Al", 0.2776, 0.978, 0.8412], ["O", 0.2686, 0.2559, 0.8145], ["Nb", 0.9064, 0.8319, 0.7397], ["O", 0.3321, 0.3665, 0.672], ["O", 0.0786, 0.9282, 0.7218], ["O", 0.6062, 0.506, 0.702], ["Al", 0.0122, 0.2859, 0.8889], ["O", 0.9211, 0.8896, 0.8725], ["Nb", 0.8587, 0.425, 0.848], ["O", 0.1504, 0.3155, 0.9656], ["O", 0.6368, 0.8426, 0.9615], ["O", 0.1701, 0.3311, 0.6225], ["O", 0.1795, 0.6173, 0.9044], ["O", 0.4566, 0.016, 0.8355], ["Nb", 0.7906, 0.9326, 0.8409], ["O", 0.348, 0.6759, 0.6257], ["Al", 0.0461, 0.9569, 0.7982], ["O", 0.6652, 0.9215, 0.8125], ["O", 0.9175, 0.6587, 0.9063], ["O", 0.5561, 0.8033, 0.7486], ["O", 0.1683, 0.5035, 0.6653], ["O", 0.5468, 0.6507, 0.6707], ["O", 0.9918, 0.4552, 0.62], ["O", 0.4689, 0.5059, 0.6215], ["O", 0.6751, 0.0593, 0.9214], ["O", 0.2901, 0.1228, 0.8587], ["O", 0.6449, 0.2924, 0.9689], ["O", 0.6725, 0.7355, 0.8511], ["Nb", 0.3167, 0.7633, 0.8848], ["Nb", 0.2647, 0.0691, 0.7089], ["Al", 0.867, 0.5571, 0.9378], ["O", 0.7086, 0.3872, 0.6225], ["O", 0.1451, 0.9542, 0.669], ["O", 0.3702, 0.3256, 0.8949], ["Nb", 0.5468, 0.3562, 0.8992], ["O", 0.0117, 0.5082, 0.8298], ["Al", 0.4416, 0.4968, 0.6944], ["O", 0.504, 0.0095, 0.9613], ["O", 0.1722, 0.9346, 0.813], ["O", 0.9726, 0.1224, 0.9078], ["O", 0.6673, 0.3374, 0.74], ["O", 0.2292, 0.8375, 0.8654], ["O", 0.1748, 0.8938, 0.6202], ["O", 0.6038, 0.0949, 0.7833], ["Al", 0.6844, 0.5014, 0.7337], ["Nb", 0.8103, 0.6914, 0.8811], ["O", 0.4013, 0.5612, 0.7237], ["O", 0.7539, 0.0665, 0.8551], ["Nb", 0.2874, 0.9982, 0.937], ["O", 0.9811, 0.0307, 0.9609], ["O", 0.2881, 0.2201, 0.7263], ["O", 0.7133, 0.9734, 0.6804], ["O", 0.847, 0.146, 0.6234], ["Al", 0.3306, 0.341, 0.6374], ["O", 0.6023, 0.5501, 0.7598], ["Nb", 0.689, 0.9337, 0.7251], ["O", 0.8087, 0.8222, 0.9191], ["Nb", 0.6302, 0.0739, 0.8224], ["O", 0.8468, 0.8422, 0.6649], ["O", 0.8382, 0.201, 0.9635], ["O", 0.9852, 0.167, 0.6668], ["O", 0.4349, 0.2095, 0.7725], ["O", 0.9925, 0.5275, 0.9568], ["O", 0.5189, 0.5463, 0.9602], ["Al", 0.4917, 0.6448, 0.8371], ["O", 0.8534, 0.994, 0.7428], ["O", 0.1141, 0.0867, 0.7715], ["O", 0.4107, 0.7182, 0.8583], ["O", 0.6542, 0.8301, 0.624], ["O", 0.1266, 0.2896, 0.864], ["Nb", 0.0299, 0.341, 0.6498], ["O", 0.3021, 0.4159, 0.768], ["Nb", 0.9969, 0.8199, 0.6471], ["Nb", 0.5539, 0.1558, 0.7512], ["O", 0.0619, 0.367, 0.9222], ["O", 0.608, 0.337, 0.8671], ["O", 0.8549, 0.6467, 0.7321], ["O", 0.9156, 0.8216, 0.7775], ["O", 0.2846, 0.6295, 0.9602], ["O", 0.4804, 0.0407, 0.6213], ["Nb", 0.4679, 0.5995, 0.7618], ["O", 0.5148, 0.7466, 0.9166], ["O", 0.1894, 0.8517, 0.9611], ["O", 0.8265, 0.6188, 0.6683], ["O", 0.6361, 0.5676, 0.9036], ["O", 0.8954, 0.67, 0.6176], ["Nb", 0.2897, 0.2913, 0.8543], ["O", 0.8281, 0.5897, 0.8529], ["O", 0.3868, 0.8958, 0.916], ["O", 0.9654, 0.9579, 0.6229], ["O", 0.489, 0.1736, 0.9191], ["O", 0.8984, 0.3398, 0.8773], ["O", 0.3779, 0.0296, 0.7309], ["Al", 0.537, 0.9005, 0.9365], ["Nb", 0.2842, 0.2433, 0.776], ["Nb", 0.827, 0.0012, 0.6509], ["O", 0.9507, 0.0053, 0.8207], ["Al", 0.7122, 0.6748, 0.6843], ["O", 0.7422, 0.7846, 0.7136], ["Nb", 0.9909, 0.1943, 0.947], ["Al", 0.5057, 0.6722, 0.6369], ["O", 0.3299, 0.8511, 0.6632], ["Nb", 0.6279, 0.6941, 0.9358], ["Al", 0.2256, 0.6766, 0.6522]]}, "structure_after_r2scan": {"lattice_angstrom": [[9.567, 5.524, 0.0], [-9.567, 5.524, 0.0], [0.0, 0.0, 48.013]], "sites_fractional": [["Ga", 0.9999, 0.4951, 0.5825], ["Ga", 0.167, 0.8385, 0.5831], ["Ga", 0.9996, 0.996, 0.5854], ["Ga", 0.1664, 0.3314, 0.5837], ["Ga", 0.3343, 0.6671, 0.5858], ["Ga", 0.3338, 0.166, 0.5855], ["Ga", 0.4995, 0.499, 0.5835], ["Ga", 0.6691, 0.8349, 0.5852], ["Ga", 0.5008, 0.0038, 0.5843], ["Ga", 0.6705, 0.3367, 0.5851], ["Ga", 0.8396, 0.6659, 0.582], ["Ga", 0.8356, 0.1643, 0.5854], ["N", 0.1683, 0.6682, 0.5725], ["N", 0.3354, 0.0032, 0.5702], ["N", 0.166, 0.1638, 0.5716], ["N", 0.3324, 0.5013, 0.5708], ["N", 0.5006, 0.8344, 0.5721], ["N", 0.5021, 0.3333, 0.5716], ["N", 0.6688, 0.6666, 0.5718], ["N", 0.8338, 0.9981, 0.5713], ["N", 0.671, 0.1692, 0.5721], ["N", 0.8356, 0.4973, 0.5694], ["N", 0.0017, 0.8354, 0.5693], ["N", 0.0003, 0.3284, 0.5703], ["Ga", 0.1674, 0.6673, 0.5307], ["Ga", 0.3339, 0.0011, 0.5301], ["Ga", 0.1664, 0.1656, 0.5308], ["Ga", 0.3328, 0.5003, 0.5303], ["Ga", 0.5, 0.8336, 0.5309], ["Ga", 0.5003, 0.3328, 0.5307], ["Ga", 0.667, 0.667, 0.5306], ["Ga", 0.8337, 0.9998, 0.5307], ["Ga", 0.6678, 0.1674, 0.531], ["Ga", 0.8332, 0.4991, 0.5296], ["Ga", 0.0005, 0.8344, 0.5296], ["Ga", 0.9998, 0.3318, 0.53], ["N", 0.0, 0.5, 0.517], ["N", 0.1667, 0.8333, 0.517], ["N", 0.0, 0.0, 0.517], ["N", 0.1667, 0.3333, 0.517], ["N", 0.3333, 0.6667, 0.517], ["N", 0.3333, 0.1667, 0.517], ["N", 0.5, 0.5, 0.517], ["N", 0.6667, 0.8333, 0.517], ["N", 0.5, 0.0, 0.517], ["N", 0.6667, 0.3333, 0.517], ["N", 0.8333, 0.6667, 0.517], ["N", 0.8333, 0.1667, 0.517], ["Ga", 0.0, 0.5, 0.4762], ["Ga", 0.1667, 0.8333, 0.4762], ["Ga", 0.0, 0.0, 0.4762], ["Ga", 0.1667, 0.3333, 0.4762], ["Ga", 0.3333, 0.6667, 0.4762], ["Ga", 0.3333, 0.1667, 0.4762], ["Ga", 0.5, 0.5, 0.4762], ["Ga", 0.6667, 0.8333, 0.4762], ["Ga", 0.5, 0.0, 0.4762], ["Ga", 0.6667, 0.3333, 0.4762], ["Ga", 0.8333, 0.6667, 0.4762], ["Ga", 0.8333, 0.1667, 0.4762], ["N", 0.1667, 0.6667, 0.4629], ["N", 0.3333, 1.0, 0.4629], ["N", 0.1667, 0.1667, 0.4629], ["N", 0.3333, 0.5, 0.4629], ["N", 0.5, 0.8333, 0.4629], ["N", 0.5, 0.3333, 0.4629], ["N", 0.6667, 0.6667, 0.4629], ["N", 0.8333, 1.0, 0.4629], ["N", 0.6667, 0.1667, 0.4629], ["N", 0.8333, 0.5, 0.4629], ["N", 0.0, 0.8333, 0.4629], ["N", 1.0, 0.3333, 0.4629], ["Ga", 0.1667, 0.6667, 0.4221], ["Ga", 0.3333, 1.0, 0.4221], ["Ga", 0.1667, 0.1667, 0.4221], ["Ga", 0.3333, 0.5, 0.4221], ["Ga", 0.5, 0.8333, 0.4221], ["Ga", 0.5, 0.3333, 0.4221], ["Ga", 0.6667, 0.6667, 0.4221], ["Ga", 0.8333, 1.0, 0.4221], ["Ga", 0.6667, 0.1667, 0.4221], ["Ga", 0.8333, 0.5, 0.4221], ["Ga", 0.0, 0.8333, 0.4221], ["Ga", 1.0, 0.3333, 0.4221], ["N", 0.0, 0.5, 0.4088], ["N", 0.1667, 0.8333, 0.4088], ["N", 0.0, 0.0, 0.4088], ["N", 0.1667, 0.3333, 0.4088], ["N", 0.3333, 0.6667, 0.4088], ["N", 0.3333, 0.1667, 0.4088], ["N", 0.5, 0.5, 0.4088], ["N", 0.6667, 0.8333, 0.4088], ["N", 0.5, 0.0, 0.4088], ["N", 0.6667, 0.3333, 0.4088], ["N", 0.8333, 0.6667, 0.4088], ["N", 0.8333, 0.1667, 0.4088], ["Ga", 0.0, 0.5, 0.368], ["Ga", 0.1667, 0.8333, 0.368], ["Ga", 0.0, 0.0, 0.368], ["Ga", 0.1667, 0.3333, 0.368], ["Ga", 0.3333, 0.6667, 0.368], ["Ga", 0.3333, 0.1667, 0.368], ["Ga", 0.5, 0.5, 0.368], ["Ga", 0.6667, 0.8333, 0.368], ["Ga", 0.5, 0.0, 0.368], ["Ga", 0.6667, 0.3333, 0.368], ["Ga", 0.8333, 0.6667, 0.368], ["Ga", 0.8333, 0.1667, 0.368], ["N", 0.1667, 0.6667, 0.3547], ["N", 0.3333, 1.0, 0.3547], ["N", 0.1667, 0.1667, 0.3547], ["N", 0.3333, 0.5, 0.3547], ["N", 0.5, 0.8333, 0.3547], ["N", 0.5, 0.3333, 0.3547], ["N", 0.6667, 0.6667, 0.3547], ["N", 0.8333, 1.0, 0.3547], ["N", 0.6667, 0.1667, 0.3547], ["N", 0.8333, 0.5, 0.3547], ["N", 0.0, 0.8333, 0.3547], ["N", 1.0, 0.3333, 0.3547], ["H", 0.3333, 1.0, 0.3334], ["H", 0.1667, 0.1667, 0.3334], ["H", 0.3333, 0.5, 0.3334], ["H", 0.5, 0.8333, 0.3334], ["H", 0.6667, 0.6667, 0.3334], ["H", 0.6667, 0.1667, 0.3334], ["H", 0.8333, 0.5, 0.3334], ["H", 0.0, 0.8333, 0.3334], ["H", 1.0, 0.3333, 0.3334], ["Ga", 0.9992, 0.5037, 0.9978], ["Ga", 0.17, 0.8348, 0.9997], ["Ga", 0.9986, 0.0008, 0.9995], ["Ga", 0.169, 0.3338, 0.0034], ["Ga", 0.3256, 0.66, 0.9973], ["Ga", 0.3334, 0.1652, 0.9998], ["Ga", 0.502, 0.5046, 0.9982], ["Ga", 0.6624, 0.8349, 0.9999], ["Ga", 0.5002, 0.0005, 0.0004], ["Ga", 0.6638, 0.3313, 0.0046], ["Ga", 0.829, 0.6626, 0.9977], ["Ga", 0.8316, 0.1713, 0.0031], ["N", 0.1635, 0.6661, 0.0128], ["N", 0.3346, 0.0007, 0.0139], ["N", 0.1662, 0.1633, 0.0138], ["N", 0.3363, 0.5014, 0.0133], ["N", 0.4927, 0.8287, 0.0126], ["N", 0.496, 0.3362, 0.0132], ["N", 0.6684, 0.6703, 0.0127], ["N", 0.8316, 0.0013, 0.0132], ["N", 0.6643, 0.1627, 0.0159], ["N", 0.8345, 0.5012, 0.0133], ["N", 0.9985, 0.8325, 0.0111], ["N", 0.0012, 0.3395, 0.0138], ["Ga", 0.1665, 0.6663, 0.0534], ["Ga", 0.3336, 1.0, 0.0541], ["Ga", 0.1667, 0.1655, 0.0543], ["Ga", 0.3351, 0.5017, 0.0538], ["Ga", 0.4983, 0.8321, 0.0534], ["Ga", 0.498, 0.3341, 0.054], ["Ga", 0.6672, 0.667, 0.0534], ["Ga", 0.8329, 0.9995, 0.054], ["Ga", 0.6658, 0.1651, 0.0555], ["Ga", 0.8353, 0.5016, 0.0539], ["Ga", 0.9996, 0.8328, 0.053], ["Ga", 0.0002, 0.3354, 0.0543], ["N", 0.0, 0.5, 0.0674], ["N", 0.1667, 0.8333, 0.0674], ["N", 0.0, 0.0, 0.0674], ["N", 0.1667, 0.3333, 0.0674], ["N", 0.3333, 0.6667, 0.0674], ["N", 0.3333, 0.1667, 0.0674], ["N", 0.5, 0.5, 0.0674], ["N", 0.6667, 0.8333, 0.0674], ["N", 0.5, 0.0, 0.0674], ["N", 0.6667, 0.3333, 0.0674], ["N", 0.8333, 0.6667, 0.0674], ["N", 0.8333, 0.1667, 0.0674], ["Ga", 0.0, 0.5, 0.1082], ["Ga", 0.1667, 0.8333, 0.1082], ["Ga", 0.0, 0.0, 0.1082], ["Ga", 0.1667, 0.3333, 0.1082], ["Ga", 0.3333, 0.6667, 0.1082], ["Ga", 0.3333, 0.1667, 0.1082], ["Ga", 0.5, 0.5, 0.1082], ["Ga", 0.6667, 0.8333, 0.1082], ["Ga", 0.5, 0.0, 0.1082], ["Ga", 0.6667, 0.3333, 0.1082], ["Ga", 0.8333, 0.6667, 0.1082], ["Ga", 0.8333, 0.1667, 0.1082], ["N", 0.1667, 0.6667, 0.1215], ["N", 0.3333, 1.0, 0.1215], ["N", 0.1667, 0.1667, 0.1215], ["N", 0.3333, 0.5, 0.1215], ["N", 0.5, 0.8333, 0.1215], ["N", 0.5, 0.3333, 0.1215], ["N", 0.6667, 0.6667, 0.1215], ["N", 0.8333, 1.0, 0.1215], ["N", 0.6667, 0.1667, 0.1215], ["N", 0.8333, 0.5, 0.1215], ["N", 0.0, 0.8333, 0.1215], ["N", 1.0, 0.3333, 0.1215], ["Ga", 0.1667, 0.6667, 0.1623], ["Ga", 0.3333, 1.0, 0.1623], ["Ga", 0.1667, 0.1667, 0.1623], ["Ga", 0.3333, 0.5, 0.1623], ["Ga", 0.5, 0.8333, 0.1623], ["Ga", 0.5, 0.3333, 0.1623], ["Ga", 0.6667, 0.6667, 0.1623], ["Ga", 0.8333, 1.0, 0.1623], ["Ga", 0.6667, 0.1667, 0.1623], ["Ga", 0.8333, 0.5, 0.1623], ["Ga", 0.0, 0.8333, 0.1623], ["Ga", 1.0, 0.3333, 0.1623], ["N", 0.0, 0.5, 0.1756], ["N", 0.1667, 0.8333, 0.1756], ["N", 0.0, 0.0, 0.1756], ["N", 0.1667, 0.3333, 0.1756], ["N", 0.3333, 0.6667, 0.1756], ["N", 0.3333, 0.1667, 0.1756], ["N", 0.5, 0.5, 0.1756], ["N", 0.6667, 0.8333, 0.1756], ["N", 0.5, 0.0, 0.1756], ["N", 0.6667, 0.3333, 0.1756], ["N", 0.8333, 0.6667, 0.1756], ["N", 0.8333, 0.1667, 0.1756], ["Ga", 0.0, 0.5, 0.2164], ["Ga", 0.1667, 0.8333, 0.2164], ["Ga", 0.0, 0.0, 0.2164], ["Ga", 0.1667, 0.3333, 0.2164], ["Ga", 0.3333, 0.6667, 0.2164], ["Ga", 0.3333, 0.1667, 0.2164], ["Ga", 0.5, 0.5, 0.2164], ["Ga", 0.6667, 0.8333, 0.2164], ["Ga", 0.5, 0.0, 0.2164], ["Ga", 0.6667, 0.3333, 0.2164], ["Ga", 0.8333, 0.6667, 0.2164], ["Ga", 0.8333, 0.1667, 0.2164], ["N", 0.1667, 0.6667, 0.2297], ["N", 0.3333, 1.0, 0.2297], ["N", 0.1667, 0.1667, 0.2297], ["N", 0.3333, 0.5, 0.2297], ["N", 0.5, 0.8333, 0.2297], ["N", 0.5, 0.3333, 0.2297], ["N", 0.6667, 0.6667, 0.2297], ["N", 0.8333, 1.0, 0.2297], ["N", 0.6667, 0.1667, 0.2297], ["N", 0.8333, 0.5, 0.2297], ["N", 0.0, 0.8333, 0.2297], ["N", 1.0, 0.3333, 0.2297], ["H", 0.3333, 1.0, 0.2509], ["H", 0.1667, 0.1667, 0.2509], ["H", 0.3333, 0.5, 0.2509], ["H", 0.5, 0.8333, 0.2509], ["H", 0.6667, 0.6667, 0.2509], ["H", 0.6667, 0.1667, 0.2509], ["H", 0.8333, 0.5, 0.2509], ["H", 0.0, 0.8333, 0.2509], ["H", 1.0, 0.3333, 0.2509], ["O", 0.0634, 0.6657, 0.6525], ["O", 0.6565, 0.0645, 0.7282], ["O", 0.4844, 0.6325, 0.8009], ["Nb", 0.8614, 0.4913, 0.6451], ["O", 0.1486, 0.9779, 0.9166], ["O", 0.7543, 0.3848, 0.9208], ["O", 0.3361, 0.1871, 0.6239], ["Nb", 0.6684, 0.1997, 0.9382], ["O", 0.4037, 0.1221, 0.6773], ["Nb", 0.3434, 0.0028, 0.6466], ["O", 0.8811, 0.3578, 0.6662], ["O", 0.8056, 0.6308, 0.9599], ["Al", 0.1505, 0.5309, 0.9381], ["Al", 0.9821, 0.9548, 0.908], ["O", 0.3262, 0.1334, 0.962], ["O", 0.446, 0.4612, 0.8477], ["O", 0.7577, 0.2634, 0.8241], ["Al", 0.3009, 0.9693, 0.842], ["O", 0.2835, 0.2406, 0.8141], ["Nb", 0.9176, 0.8169, 0.7409], ["O", 0.3339, 0.3592, 0.6722], ["O", 0.0891, 0.9099, 0.7226], ["O", 0.6096, 0.4966, 0.7017], ["Al", 0.0246, 0.2769, 0.8878], ["O", 0.9352, 0.8818, 0.8733], ["Nb", 0.8778, 0.4218, 0.8466], ["O", 0.1501, 0.3152, 0.9655], ["O", 0.6425, 0.8356, 0.9613], ["O", 0.1719, 0.3265, 0.6226], ["O", 0.1964, 0.6095, 0.9048], ["O", 0.4803, 0.0083, 0.8364], ["Nb", 0.8083, 0.9213, 0.8398], ["O", 0.3497, 0.6701, 0.6257], ["Al", 0.0671, 0.9381, 0.7983], ["O", 0.6847, 0.913, 0.8117], ["O", 0.9279, 0.6538, 0.9073], ["O", 0.565, 0.7917, 0.7497], ["O", 0.1684, 0.4969, 0.6653], ["O", 0.5497, 0.6437, 0.671], ["O", 0.9941, 0.4532, 0.6202], ["O", 0.47, 0.5006, 0.6217], ["O", 0.6863, 0.0549, 0.9219], ["O", 0.3096, 0.1136, 0.8591], ["O", 0.6523, 0.2937, 0.9684], ["O", 0.6874, 0.7256, 0.8512], ["Nb", 0.3385, 0.7546, 0.8861], ["Nb", 0.272, 0.0545, 0.7092], ["Al", 0.8728, 0.5501, 0.9381], ["O", 0.7077, 0.3822, 0.6227], ["O", 0.1462, 0.9459, 0.6695], ["O", 0.3804, 0.3175, 0.8949], ["Nb", 0.5565, 0.3487, 0.899], ["O", 0.0304, 0.5022, 0.8284], ["Al", 0.4454, 0.4882, 0.6944], ["O", 0.5178, 0.0092, 0.9618], ["O", 0.1959, 0.9219, 0.8136], ["O", 0.9824, 0.1162, 0.9078], ["O", 0.6745, 0.3251, 0.7387], ["O", 0.2539, 0.8324, 0.8668], ["O", 0.1762, 0.8877, 0.6204], ["O", 0.6169, 0.0869, 0.7832], ["Al", 0.6881, 0.4883, 0.7331], ["Nb", 0.8236, 0.6843, 0.881], ["O", 0.4079, 0.5513, 0.7241], ["O", 0.7804, 0.0613, 0.854], ["Nb", 0.2984, 0.9945, 0.9368], ["O", 0.9869, 0.0297, 0.9613], ["O", 0.2967, 0.2054, 0.7268], ["O", 0.7213, 0.9632, 0.6809], ["O", 0.8507, 0.1446, 0.6237], ["Al", 0.3312, 0.3347, 0.6376], ["O", 0.6057, 0.5338, 0.7596], ["Nb", 0.7003, 0.9189, 0.7266], ["O", 0.8163, 0.8183, 0.9197], ["Nb", 0.6509, 0.0675, 0.8216], ["O", 0.8479, 0.8332, 0.6644], ["O", 0.843, 0.1995, 0.9637], ["O", 0.988, 0.1612, 0.6668], ["O", 0.4482, 0.1991, 0.7721], ["O", 0.9992, 0.5222, 0.9571], ["O", 0.5256, 0.543, 0.9601], ["Al", 0.5061, 0.6333, 0.8374], ["O", 0.8614, 0.9724, 0.7459], ["O", 0.1286, 0.068, 0.7718], ["O", 0.4276, 0.7071, 0.8589], ["O", 0.655, 0.8253, 0.6242], ["O", 0.1405, 0.2769, 0.8637], ["Nb", 0.0294, 0.3332, 0.6499], ["O", 0.3084, 0.4014, 0.7686], ["Nb", 0.9997, 0.8126, 0.6474], ["Nb", 0.5657, 0.1441, 0.7505], ["O", 0.0661, 0.3594, 0.9213], ["O", 0.6188, 0.3334, 0.8669], ["O", 0.8593, 0.6312, 0.7323], ["O", 0.9364, 0.7998, 0.7782], ["O", 0.2894, 0.6235, 0.9606], ["O", 0.4836, 0.0334, 0.6214], ["Nb", 0.4724, 0.5849, 0.7622], ["O", 0.5223, 0.7432, 0.916], ["O", 0.2019, 0.8504, 0.9615], ["O", 0.8311, 0.6119, 0.6689], ["O", 0.6468, 0.562, 0.9038], ["O", 0.8965, 0.665, 0.6177], ["Nb", 0.3037, 0.2789, 0.8535], ["O", 0.8479, 0.5855, 0.8533], ["O", 0.397, 0.89, 0.9174], ["O", 0.9682, 0.9548, 0.6232], ["O", 0.4994, 0.1669, 0.9193], ["O", 0.9151, 0.3361, 0.876], ["O", 0.3903, 0.0182, 0.7305], ["Al", 0.5473, 0.897, 0.937], ["Nb", 0.296, 0.2294, 0.7754], ["Nb", 0.8296, 0.9939, 0.6506], ["O", 0.97, 0.9854, 0.8206], ["Al", 0.7157, 0.6671, 0.6842], ["O", 0.7525, 0.774, 0.714], ["Nb", 0.9939, 0.19, 0.9463], ["Al", 0.5074, 0.6664, 0.6373], ["O", 0.3299, 0.8435, 0.6632], ["Nb", 0.6345, 0.6868, 0.935], ["Al", 0.2261, 0.6691, 0.6521]]}, "definitions": "The barrier for holes is the channel's valence edge less the insulator's, and that for electrons is the insulator's conduction edge less the channel's. By our own rule, the glass's valence edge passes over one filled level for every 20 anions, which in oxides usually puts it 0.2 to 0.7 eV under the highest, and with nitrogen can put it further. Its conduction edge passes over up to as many empty levels that are spread over fewer than ten atoms.", "run_times": ["r²SCAN and HSE06 on the channel's crystal (4 atoms): 11 s on 16 vCPUs (Intel Xeon).", "melt, quench and vibrations of the glass with PET-MAD, 6 runs (105 atoms): 887 to 981 s each on 4 vCPUs (Intel Xeon).", "r²SCAN relaxation of the glass in the DFT code, 6 runs (105 atoms): 125 to 718 s each on 16 vCPUs (AMD EPYC, Intel Xeon).", "levels of the glass in the DFT code, once with HSE06 and twice with dielectric-dependent PBE0, 6 runs (105 atoms): 216 to 379 s each on 16 vCPUs (AMD EPYC).", "melt and quench of the insulator on the channel with PET-MAD, 10 runs (289 atoms): 670 to 1,972 s each on 16 vCPUs (AMD EPYC, Intel Xeon).", "r²SCAN relaxation of the stack in the DFT code, 10 runs (379 atoms): 391 to 1,226 s each on 16 vCPUs (AMD EPYC, Intel Xeon)."]}